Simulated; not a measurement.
{"formula": "CeRhIn5", "space_group": "P4/mmm", "property": "the elastic constants, and the bulk, shear and Young's moduli, in HSE06", "method": {"name": "small strains in HSE06, starting from the crystal as relaxed in HSE06", "program": "dft", "run_in": "HSE06", "as_run": ["There are no elastic constants in HSE06. It has moments and next to no gap there, and r²SCAN doesn't end in one state on the two k-meshes, so it can't correct for the coarse one."], "in_general": "The crystal is relaxed in HSE06, with D3 dispersion if its ground state is in HSE06+D3 or has layers, chains or molecules, and strained slightly along each independent direction, in its magnetic order. Each cell's atoms are relaxed on a coarse k-mesh, and r²SCAN's change of stress on a fine one corrects for that, except in magnetic, correlated or nearly gapless insulators. The moduli are Hill's means at 0 K. The DFT code relaxes the crystal and each strained cell's atoms, and gives the stresses. Our own scripts combine them and fit the constants."}, "structure": {"cell": {"a": 4.673, "c": 7.593}, "sites": [["Ce", "1a", 0, 0, 0], ["Rh", "1b", 0, 0, 0.5], ["In", "1c", 0.5, 0.5, 0], ["In", "4i", 0, 0.5, 0.3055]], "relaxed_in": "HSE06", "starting_structure": "a calculated one from the Materials Project"}, "values": {"bulk_modulus_in_HSE06_in_GPa": null, "shear_modulus_in_HSE06_in_GPa": null, "Young's_modulus_in_HSE06_in_GPa": null}, "notes_on_the_results": {"notes": ["There are no elastic constants in HSE06. It has moments and next to no gap there, and r²SCAN doesn't end in one state on the two k-meshes, so it can't correct for the coarse one."]}}